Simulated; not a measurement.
{"material": "amorphous SiO₂/largely crystalline HfO₂ with an oxide layer of 75% Al and 25% Hg", "family": "dipole layers between amorphous silica and largely crystalline hafnia", "design": {"dopant": "Al", "codopant": "Hg", "share": 25}, "added_cations_1e14_per_cm2": {"Al": 5.44, "Hg": 1.81}, "method": "Learned potentials made this structure. NEP89 quenched the two films, and PET-MAD relaxed them, and then, with every mass set to 25 u, melted the middle of the stack at 5000 K, held it at 3200 K for 4.5 ps, cooled it to 1400 K in 9 ps and then to 100 K, and relaxed it. r²SCAN at 500 eV (PAW, Γ point, dipole correction) then relaxed it for up to 12 steps, towards 0.12 eV/Å. Atoms tagged 0 stayed where the potentials put them, and those tagged 2 moved as one body. The undoped stacks' and crystalline oxides' values were calculated beforehand in the DFT code, with the same PAW files. A threshold shift is the vacuum step of a blank, which is the same stack with a layer of HfO₂, less this stack's.", "check_against_measurements": "This method missed its check: for six elements, differences between mean shifts were 0.32 V off, where 0.25 was allowed and predicting no change gives 0.44. That supports a large change's direction, and not its size. The other quantities are unchecked. Measured with Al alone, in other stacks: +40 mV for each 10¹⁴/cm² (Suarez-Segovia et al., IEEE Electron Device Letters), and +0.12 V for 0.56 nm of its oxide (Zheng et al., IEEE Transactions on Electron Devices, 2022). No measured shift was compared for Hg.", "limits": "There is no silicon channel, gate metal or fixed charge, and the layer was put at the interface by hand. The potentials have no explicit long-range electrostatics. PET-MAD's energies favour large dipoles more than r²SCAN's do, so it probably exaggerates differences between layers. The slab's free faces can set its gap. The melt's height is fixed by an assumed volume for each oxide, which the added thickness mostly repeats.", "note": "This is one small glass. Its step scatters from glass to glass by 0.6 to 1.2 V, depending on the layer, so only the mean of many is a prediction. A state's shares are as the DFT code divides it among the atoms, and another division would give other shares.", "zero_of_the_shifts": "The blank only adds HfO₂ to HfO₂, which should shift nothing, yet its vacuum step lies 0.26 ± 0.05 V from that of the stack with no layer, for an unknown cause. So the zero of these shifts is unsure by about that much, and those from the blank were mostly more negative than the measured ones.", "threshold_shift_of_all_cells_V": {"mean": -0.363, "standard_error": 0.088, "cells": 101, "mean_from_the_stack_with_no_layer": -0.082}, "r2SCAN": {"vacuum_step_hafnia_less_silica_eV": -1.194, "slab_gap_eV": 3.361, "highest_filled_state_shares": {"Si": 0.0, "O": 0.95, "Hf": 0.05, "Hg": 0.0, "Al": 0.0}, "lowest_empty_state_shares": {"Si": 0.02, "O": 0.5, "Hf": 0.07, "Hg": 0.39, "Al": 0.02}, "threshold_shift_V": -0.948, "largest_force_left_eV_per_angstrom": 0.095, "dopants": {"Al": {"effective_coordination_number": 4.01, "oxygen_bond_angstrom": 1.776, "share_of_its_oxygens_on_Si": 0.55, "share_of_its_oxygens_on_Hf": 0.5}, "Hg": {"effective_coordination_number": 2.06, "oxygen_bond_angstrom": 2.001, "share_of_its_oxygens_on_Si": 0.5, "share_of_its_oxygens_on_Hf": 0.5}}, "Si_O_Si_bridges": 40, "oxygens_on_one_Si": 16, "O_O_bonds": 0}, "structure_from_the_learned_potentials": {"cell_angstrom": [10.5, 10.5, 29.0], "elements": "Si Si O O O Si O Si Si O O Si O O Si O O O O O O Si O O Si Si Si Si O O O Si O O O O Si O Si O O O O O Si O O O Si O O Si O Si O O Si O O O Si O Si O O O O O Si O Si O Hf O Hf O O O O O O O O O Hf Hf Hf Hf O O O O O O O Hf Hf Hf O O O O O Hf Hf O O O O Hf O Hf O O O Hf O Hf Hf O Hf O O Hf O O O O Hf Hf Hf O Hf O O O O O Hf O Hf O O O O Hg O O O Hg Al Al O O O O Al Al Al O O Al O", "tags": "1101001110111000010010110100001001100010000000110111110001011111001110111111111111212121212221121122212222212222121221221212122121211121211112221111111111111111111", "positions_angstrom": [[2.999, 6.986, 9.657], [5.876, 7.639, 9.706], [6.332, 1.3, 5.355], [5.702, 1.57, 11.507], [5.314, 8.679, 8.563], [4.929, 1.329, 6.209], [6.433, 3.389, 15.637], [8.625, 3.47, 10.574], [0.784, 9.091, 10.721], [9.841, 3.925, 7.083], [7.462, 3.538, 11.684], [8.62, 9.902, 13.419], [0.885, 2.115, 11.673], [1.359, 10.039, 5.602], [8.41, 9.022, 7.55], [3.289, 8.158, 5.782], [5.456, 6.79, 6.579], [9.807, 4.476, 10.898], [3.045, 9.826, 7.795], [9.927, 9.384, 7.121], [4.463, 7.232, 10.385], [8.284, 3.799, 7.544], [3.018, 2.924, 10.561], [3.956, 3.683, 15.363], [10.483, 0.13, 6.247], [0.626, 8.289, 13.58], [7.74, 1.018, 6.13], [6.879, 6.454, 7.273], [4.402, 2.863, 6.289], [0.426, 1.409, 7.117], [0.589, 0.09, 10.061], [3.821, 6.833, 6.561], [3.861, 0.31, 5.519], [5.382, 3.44, 13.242], [5.152, 4.212, 10.742], [8.003, 7.577, 6.945], [0.567, 2.962, 7.509], [3.082, 6.84, 8.04], [0.222, 1.723, 10.246], [7.867, 2.301, 7.116], [8.279, 9.181, 9.142], [9.19, 0.723, 5.376], [6.716, 6.516, 8.892], [3.444, 5.372, 5.935], [4.472, 10.071, 8.568], [1.948, 3.514, 6.934], [1.608, 8.813, 14.783], [4.141, 10.353, 10.108], [2.856, 9.693, 6.165], [9.521, 8.539, 13.776], [9.127, 1.912, 10.43], [3.713, 4.274, 9.988], [6.922, 8.059, 10.919], [10.405, 3.991, 16.444], [8.104, 3.951, 9.136], [0.556, 2.949, 9.127], [3.469, 4.04, 6.885], [1.161, 9.22, 12.323], [7.447, 10.14, 6.912], [9.405, 0.648, 14.0], [5.202, 2.854, 14.713], [1.906, 8.122, 10.052], [2.375, 2.598, 12.034], [0.974, 6.72, 13.568], [3.98, 4.497, 8.39], [5.157, 0.792, 7.743], [2.676, 5.518, 10.309], [8.431, 9.97, 11.804], [5.906, 3.138, 11.73], [7.414, 4.981, 6.848], [8.376, 8.82, 10.685], [9.896, 8.181, 10.745], [7.561, 4.629, 19.391], [0.403, 3.834, 17.971], [7.864, 1.441, 19.557], [4.223, 7.002, 17.454], [9.814, 10.276, 16.764], [5.918, 5.44, 20.101], [10.269, 8.463, 19.664], [1.487, 1.035, 18.3], [4.302, 4.282, 18.127], [4.474, 0.931, 18.327], [2.401, 9.759, 23.636], [5.115, 8.332, 19.578], [2.399, 3.074, 22.11], [2.478, 7.74, 16.453], [5.898, 8.323, 22.116], [0.506, 9.82, 18.329], [4.149, 6.92, 21.63], [6.165, 6.448, 15.084], [9.4, 9.755, 23.641], [7.648, 9.442, 21.823], [2.398, 1.698, 23.583], [6.719, 5.54, 17.563], [7.233, 10.336, 18.7], [4.151, 0.409, 23.208], [2.925, 10.486, 14.442], [7.857, 6.484, 16.281], [2.399, 6.949, 23.586], [0.649, 9.442, 21.82], [0.652, 6.921, 21.629], [6.119, 9.384, 16.57], [0.649, 4.192, 21.818], [5.899, 3.075, 22.111], [7.65, 0.408, 23.209], [2.397, 4.507, 23.637], [7.647, 6.922, 21.63], [2.364, 6.287, 19.647], [4.148, 1.671, 21.626], [7.65, 5.658, 23.209], [0.652, 1.67, 21.625], [9.399, 3.074, 22.11], [9.135, 5.759, 19.278], [5.9, 4.503, 23.64], [6.091, 2.778, 20.019], [4.149, 5.658, 23.211], [7.65, 1.67, 21.626], [4.629, 9.495, 17.994], [0.65, 5.658, 23.208], [9.4, 6.945, 23.583], [0.574, 2.372, 19.37], [4.15, 4.193, 21.822], [2.538, 9.054, 18.119], [9.399, 8.324, 22.114], [2.412, 2.984, 20.017], [4.152, 9.445, 21.819], [9.399, 1.694, 23.579], [7.514, 0.882, 16.134], [2.4, 8.325, 22.113], [4.231, 2.607, 19.256], [0.65, 0.409, 23.206], [1.07, 4.212, 15.414], [4.346, 6.459, 19.519], [1.48, 1.043, 15.126], [5.899, 9.752, 23.645], [9.743, 0.705, 19.37], [9.4, 4.505, 23.638], [3.188, 6.063, 15.351], [4.874, 5.302, 16.486], [7.696, 2.92, 18.094], [0.415, 6.645, 19.271], [5.9, 1.693, 23.578], [7.65, 4.193, 21.82], [5.896, 6.944, 23.585], [7.128, 9.713, 14.027], [0.081, 5.532, 12.289], [8.39, 8.12, 17.029], [9.188, 3.115, 20.074], [9.581, 2.573, 16.021], [5.33, 7.925, 13.851], [7.802, 2.573, 16.406], [6.234, 0.056, 15.27], [2.434, 3.863, 13.016], [3.157, 1.26, 12.63], [4.353, 9.571, 13.006], [0.793, 7.292, 17.373], [4.476, 0.362, 11.709], [7.903, 9.806, 17.154], [10.263, 0.964, 15.473], [9.215, 5.072, 16.199], [4.949, 1.226, 14.83], [2.528, 4.541, 14.623], [3.721, 9.421, 15.934]]}, "structure_after_r2SCAN": {"cell_angstrom": [10.5, 10.5, 29.0], "elements": "Si Si O O O Si O Si Si O O Si O O Si O O O O O O Si O O Si Si Si Si O O O Si O O O O Si O Si O O O O O Si O O O Si O O Si O Si O O Si O O O Si O Si O O O O O Si O Si O Hf O Hf O O O O O O O O O Hf Hf Hf Hf O O O O O O O Hf Hf Hf O O O O O Hf Hf O O O O Hf O Hf O O O Hf O Hf Hf O Hf O O Hf O O O O Hf Hf Hf O Hf O O O O O Hf O Hf O O O O Hg O O O Hg Al Al O O O O Al Al Al O O Al O", "tags": "1101001110111000010010110100001001100010000000110111110001011111001110111111111111212121212221121122212222212222121221221212122121211121211112221111111111111111111", "positions_angstrom": [[2.988, 7.06, 9.648], [5.883, 7.646, 9.712], [6.332, 1.3, 5.355], [5.7, 1.785, 11.476], [5.314, 8.679, 8.563], [4.929, 1.329, 6.209], [6.452, 3.849, 15.602], [8.648, 3.581, 10.598], [0.787, 9.193, 10.706], [9.841, 3.925, 7.083], [7.483, 3.727, 11.694], [8.65, 10.104, 13.416], [0.899, 2.278, 11.702], [1.359, 10.039, 5.602], [8.41, 9.022, 7.55], [3.289, 8.158, 5.782], [5.456, 6.79, 6.579], [9.827, 4.612, 10.881], [3.045, 9.826, 7.795], [9.927, 9.384, 7.121], [4.455, 7.276, 10.383], [8.284, 3.799, 7.544], [3.021, 3.034, 10.536], [4.003, 4.13, 15.312], [10.483, 0.13, 6.247], [0.661, 8.511, 13.568], [7.74, 1.018, 6.13], [6.879, 6.454, 7.273], [4.402, 2.863, 6.289], [0.426, 1.409, 7.117], [0.582, 0.192, 10.06], [3.821, 6.833, 6.561], [3.861, 0.31, 5.519], [5.401, 3.724, 13.2], [5.154, 4.393, 10.716], [8.003, 7.577, 6.945], [0.567, 2.962, 7.509], [3.082, 6.84, 8.04], [0.225, 1.81, 10.301], [7.867, 2.301, 7.116], [8.279, 9.181, 9.142], [9.19, 0.723, 5.376], [6.716, 6.516, 8.892], [3.444, 5.372, 5.935], [4.472, 10.071, 8.568], [1.948, 3.514, 6.934], [1.64, 9.107, 14.732], [4.17, 10.432, 10.096], [2.856, 9.693, 6.165], [9.544, 8.727, 13.806], [9.14, 2.017, 10.536], [3.711, 4.38, 9.98], [6.932, 8.082, 10.919], [10.434, 4.519, 16.215], [8.104, 3.951, 9.136], [0.556, 2.949, 9.127], [3.469, 4.04, 6.885], [1.157, 9.416, 12.286], [7.447, 10.14, 6.912], [9.489, 0.86, 13.894], [5.226, 3.25, 14.71], [1.908, 8.214, 10.04], [2.377, 2.829, 12.028], [1.052, 6.956, 13.462], [3.98, 4.497, 8.39], [5.157, 0.792, 7.743], [2.645, 5.599, 10.29], [8.398, 10.037, 11.803], [5.92, 3.347, 11.715], [7.414, 4.981, 6.848], [8.372, 8.87, 10.699], [9.908, 8.267, 10.768], [7.703, 5.382, 19.234], [0.419, 4.357, 17.737], [8.057, 2.236, 19.53], [4.29, 7.476, 17.422], [9.933, 10.94, 16.782], [6.119, 6.28, 19.982], [10.431, 9.278, 19.554], [1.818, 1.802, 18.466], [4.482, 4.785, 18.06], [4.645, 1.562, 18.371], [2.569, 10.733, 23.586], [5.112, 9.108, 19.462], [2.566, 4.049, 22.061], [2.551, 8.132, 16.431], [6.066, 9.298, 22.066], [0.668, 10.7, 18.336], [4.317, 7.895, 21.58], [6.248, 6.893, 14.961], [9.568, 10.729, 23.591], [7.816, 10.417, 21.774], [2.566, 2.673, 23.533], [6.891, 6.123, 17.397], [7.595, 11.061, 18.725], [4.319, 1.384, 23.158], [2.92, 10.811, 14.383], [7.972, 7.092, 16.074], [2.567, 7.923, 23.536], [0.817, 10.416, 21.771], [0.82, 7.896, 21.58], [6.183, 10.01, 16.692], [0.817, 5.166, 21.768], [6.067, 4.05, 22.061], [7.818, 1.382, 23.159], [2.564, 5.482, 23.587], [7.815, 7.897, 21.58], [2.489, 6.993, 19.688], [4.316, 2.646, 21.577], [7.817, 6.633, 23.16], [0.819, 2.645, 21.575], [9.567, 4.049, 22.06], [9.284, 6.524, 19.25], [6.068, 5.478, 23.59], [6.256, 3.618, 19.952], [4.316, 6.633, 23.162], [7.818, 2.645, 21.576], [4.564, 10.17, 17.896], [0.818, 6.632, 23.158], [9.567, 7.92, 23.534], [0.761, 3.211, 19.336], [4.317, 5.167, 21.773], [2.49, 9.649, 17.991], [9.567, 9.299, 22.065], [2.573, 3.913, 19.983], [4.32, 10.419, 21.769], [9.567, 2.669, 23.529], [7.628, 1.38, 16.008], [2.568, 9.299, 22.064], [4.365, 3.234, 19.302], [0.818, 1.384, 23.157], [1.117, 4.66, 15.196], [4.455, 7.208, 19.525], [1.506, 1.416, 15.06], [6.066, 10.727, 23.595], [9.974, 1.572, 19.384], [9.568, 5.48, 23.588], [3.288, 6.504, 15.264], [4.983, 5.777, 16.437], [7.89, 3.551, 17.975], [0.553, 7.419, 19.27], [6.068, 2.667, 23.528], [7.818, 5.167, 21.771], [6.064, 7.918, 23.536], [7.174, 10.009, 14.079], [0.106, 5.713, 12.25], [8.465, 8.737, 16.836], [9.337, 3.968, 20.012], [9.601, 3.106, 15.77], [5.306, 8.26, 13.769], [7.868, 3.074, 16.318], [6.317, 0.488, 15.254], [2.487, 4.138, 12.943], [3.182, 1.51, 12.605], [4.326, 9.853, 12.956], [0.93, 7.547, 17.304], [4.462, 0.594, 11.651], [8.024, 10.408, 17.172], [10.272, 1.447, 15.332], [9.3, 5.651, 15.953], [5.001, 1.622, 14.832], [2.62, 4.98, 14.509], [3.791, 9.835, 15.861]]}, "run_times": ["melt and quench of 2 cells with the learned potential PET-MAD, 64 runs (163 atoms): 2,232 to 5,127 s each on 4 vCPUs (AMD EPYC, Intel Xeon).", "r²SCAN relaxation, 123 runs (163 atoms): 96 to 1,731 s each on 16 vCPUs (AMD EPYC, Intel Xeon).", "HSE06 single point, 3 runs (163 atoms): 412 to 767 s each on 16 vCPUs (AMD EPYC, Intel Xeon)."]}